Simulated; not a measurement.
{"title": "The residual resistivity of amorphous NiSi2", "composition, at.%": {"Ni": 33.3, "Si": 66.7}, "the perfect crystal": "NiSi2 (fluorite), Fm-3m (225)", "series": ["The residual resistivity of amorphous Ni–Si", "The residual resistivity of NiSi2 (fluorite) as it loses its order", "The residual resistivity of amorphous silicides"], "method": "The Kubo–Greenwood formula, summed by our own script on the levels and velocities of plane-wave PAW DFT in VASP 6.6.1, in r²SCAN, PBEsol and LDA, all on structures that PBEsol relaxed at 400 eV on 2×2×2 k-points. Each method has one self-consistent run on each cell, on 8 other inequivalent k-points, at 400 eV, with a Gaussian smearing of 0.1 eV and the PBE PAW datasets Si and Ni. These cells have no spin, since PBEsol, begun with parallel moments, had kept none over 0.15 μB by the end of its relaxation, though its iterations can lose weak ones. A periodic cell conducts perfectly by itself, so each one's conductivity, as a mean over directions, was summed with an added scattering rate η of 0.1 to 0.5 eV (a Lorentzian's half width), and fitted to 1/(ρ + aη) + cη. The result is the cells' mean ρ, and the extrapolation is our own. The atoms are at rest, so it leaves out phonons, as well as grain boundaries, surfaces, spin–orbit coupling and localisation beyond the cell.", "structures found by": "Three glasses of 141 atoms in a cube were quenched on the learned potential PET-MAD-XS, which has no spin, with every mass set to 40 u. Each random packing was held at 3200 K for 4 ps, cooled to 960 K at a fixed volume, in 20 ps, and then further at zero pressure. The learned potential PET-MAD relaxed its atoms, and PBEsol then relaxed those and its volume. That is a far faster quench than any real one, and a deposited film may be less dense, differently ordered, partly crystalline or of several phases.", "our tests": "We haven't tested the size of the glass's cell, or the speed of its quench.", "lab check": "This method missed its lab check on glasses. r²SCAN (or PBEsol, for one with moments) was off by a factor of 1.5 on average, where our limit for passing is 1.35, against the measured resistivities of 14 amorphous alloys of transition metals with Si, Al or N. It was too low for 12 of them, and sevenfold too low for the richest in Si. It also put two of Ti with Si in the wrong order, among three pairs that differ only in composition. All were of two elements, only one had N, and none had Cu, Ru, Rh, Ir, B, C, O or two transition metals.", "doubts": ["In our lab check, glasses with 65% of Si or more came out too low, by up to sevenfold."], "results": {"r²SCAN": {"the residual resistivity, in µΩ·cm": 163, "the same from each cell alone, µΩ·cm": [201, 139, 149], "the same from η of 0.2 to 0.6 eV, µΩ·cm": 168, "states at the Fermi level, per eV and atom": 0.31, "the perfect crystal's states there": 0.26, "energy over the perfect crystal, eV per atom": 0.273}, "PBEsol": {"the residual resistivity, in µΩ·cm": 148, "the same from each cell alone, µΩ·cm": [181, 128, 135], "the same from η of 0.2 to 0.6 eV, µΩ·cm": 151, "states at the Fermi level, per eV and atom": 0.34, "the perfect crystal's states there": 0.31, "energy over the perfect crystal, eV per atom": 0.243}, "LDA": {"the residual resistivity, in µΩ·cm": 146, "the same from each cell alone, µΩ·cm": [179, 126, 134], "the same from η of 0.2 to 0.6 eV, µΩ·cm": 150, "states at the Fermi level, per eV and atom": 0.34, "the perfect crystal's states there": 0.31, "energy over the perfect crystal, eV per atom": 0.25}}, "the methods' range, as % of their mean": 11, "each element's rough share of the states at the Fermi level within the atoms' spheres, in r²SCAN, %": {"Ni": 67, "Si": 33}, "the relaxed cells, in PBEsol": {"density, g/cm³": 4.65, "the perfect crystal's density, g/cm³": 4.87, "swelling over the perfect crystal with as many atoms, % by volume (unsure by 0.5 points or more)": 4.7, "shortest and typical distance from an atom of the first element to the nearest of the second, Å": {"Ni–Ni": [2.38, 2.53], "Ni–Si": [2.17, 2.26], "Si–Si": [2.3, 2.4]}}, "the first cell": {"vectors, Å": [[12.524, 0.0, 0.0], [0.0, 12.524, 0.0], [0.0, 0.0, 12.524]], "atoms, Å": [["Si", 2.37, 5.54, 12.46], ["Si", 1.38, 2.87, 3.32], ["Si", 5.22, 0.87, 11.3], ["Si", 11.43, 10.34, 6.9], ["Si", 11.16, 11.12, 11.06], ["Si", 4.23, 5.15, 2.81], ["Si", 6.61, 9.71, 2.11], ["Si", 10.49, 5.3, 11.05], ["Si", 0.63, 12.39, 11.48], ["Si", 4.39, 7.46, 3.29], ["Si", 5.88, 5.91, 4.81], ["Si", 7.64, 5.3, 6.54], ["Si", 8.6, 9.88, 9.3], ["Si", 5.81, 3.26, 1.81], ["Si", 5.89, 1.01, 1.02], ["Si", 0.64, 3.85, 0.42], ["Si", 6.87, 3.74, 10.94], ["Si", 8.29, 0.15, 3.32], ["Si", 10.32, 8.22, 8.78], ["Si", 5.63, 6.23, 0.45], ["Si", 5.65, 10.82, 4.08], ["Si", 3.08, 6.82, 7.32], ["Si", 9.28, 1.62, 0.44], ["Si", 2.87, 2.58, 1.15], ["Si", 5.18, 11.09, 11.38], ["Si", 6.14, 3.55, 7.74], ["Si", 0.04, 6.1, 7.16], ["Si", 11.07, 1.58, 2.12], ["Si", 1.43, 9.54, 3.33], ["Si", 9.16, 6.81, 2.04], ["Si", 12.19, 9.49, 9.63], ["Si", 7.32, 1.08, 7.25], ["Si", 1.47, 1.2, 6.24], ["Si", 4.4, 4.12, 6.1], ["Si", 4.34, 12.22, 2.21], ["Si", 5.64, 9.53, 9.54], ["Si", 10.41, 12.34, 8.09], ["Si", 1.42, 6.04, 3.89], ["Si", 0.82, 8.37, 6.95], ["Si", 3.43, 1.91, 8.45], ["Si", 1.14, 6.34, 10.62], ["Si", 2.21, 11.32, 9.88], ["Si", 10.28, 7.66, 12.31], ["Si", 9.86, 2.84, 7.55], ["Si", 7.22, 0.75, 9.76], ["Si", 4.69, 0.27, 7.05], ["Si", 3.26, 2.13, 10.97], ["Si", 0.46, 2.76, 8.1], ["Si", 7.91, 12.36, 1.03], ["Si", 0.27, 12.43, 8.19], ["Si", 9.0, 10.77, 12.06], ["Si", 0.68, 0.73, 1.42], ["Si", 11.59, 1.8, 6.0], ["Si", 9.59, 4.93, 0.71], ["Si", 4.88, 9.47, 6.12], ["Si", 9.45, 1.63, 10.61], ["Si", 4.58, 8.28, 12.37], ["Si", 6.22, 1.42, 3.82], ["Si", 1.32, 6.96, 1.68], ["Si", 2.2, 7.98, 4.98], ["Si", 3.49, 2.15, 4.78], ["Si", 11.38, 4.06, 1.89], ["Si", 6.99, 7.68, 7.58], ["Si", 11.59, 7.62, 1.83], ["Si", 0.05, 8.75, 11.87], ["Si", 9.47, 9.56, 2.62], ["Si", 8.58, 5.06, 9.49], ["Si", 9.39, 11.52, 5.34], ["Si", 7.67, 4.16, 4.18], ["Si", 6.21, 11.55, 8.37], ["Si", 2.91, 9.09, 8.61], ["Si", 0.78, 4.37, 5.6], ["Si", 7.81, 3.44, 0.58], ["Si", 3.23, 11.12, 6.12], ["Si", 0.1, 10.97, 1.26], ["Si", 9.49, 2.78, 4.71], ["Si", 11.61, 5.43, 3.88], ["Si", 4.4, 4.22, 10.89], ["Si", 12.03, 8.83, 4.88], ["Si", 1.95, 4.96, 8.31], ["Si", 9.81, 6.1, 5.61], ["Si", 10.63, 5.07, 7.97], ["Si", 6.85, 7.27, 2.16], ["Si", 12.47, 2.89, 10.56], ["Si", 7.12, 10.28, 6.19], ["Si", 6.86, 6.24, 10.94], ["Si", 7.36, 8.79, 11.06], ["Si", 11.63, 11.36, 4.43], ["Si", 2.12, 11.75, 4.12], ["Si", 2.01, 10.32, 12.28], ["Si", 5.0, 6.16, 9.44], ["Si", 8.59, 8.49, 4.96], ["Si", 3.11, 8.74, 1.79], ["Si", 3.22, 7.44, 10.29], ["Ni", 2.79, 4.28, 4.45], ["Ni", 7.91, 3.05, 6.36], ["Ni", 4.4, 0.1, 4.54], ["Ni", 8.44, 8.64, 0.75], ["Ni", 2.53, 0.98, 2.81], ["Ni", 6.26, 8.45, 4.09], ["Ni", 2.38, 3.22, 6.78], ["Ni", 9.24, 11.91, 10.05], ["Ni", 4.06, 4.19, 8.51], ["Ni", 3.56, 9.68, 10.78], ["Ni", 10.42, 3.44, 9.68], ["Ni", 8.73, 9.0, 7.18], ["Ni", 5.45, 3.66, 4.04], ["Ni", 0.38, 0.8, 4.27], ["Ni", 8.96, 7.15, 10.45], ["Ni", 10.82, 9.81, 0.55], ["Ni", 11.68, 3.0, 3.91], ["Ni", 5.61, 2.0, 5.94], ["Ni", 2.38, 11.0, 1.89], ["Ni", 10.34, 0.8, 4.1], ["Ni", 5.42, 2.45, 9.71], ["Ni", 2.52, 12.39, 7.86], ["Ni", 10.41, 7.48, 3.85], ["Ni", 5.48, 5.85, 7.15], ["Ni", 8.01, 6.43, 4.08], ["Ni", 9.47, 0.98, 6.41], ["Ni", 7.87, 10.47, 3.99], ["Ni", 11.58, 7.22, 10.45], ["Ni", 4.32, 7.41, 5.54], ["Ni", 1.09, 10.25, 8.12], ["Ni", 8.35, 11.53, 7.57], ["Ni", 1.5, 1.22, 9.71], ["Ni", 12.45, 4.93, 9.34], ["Ni", 2.15, 7.9, 12.33], ["Ni", 9.0, 6.6, 7.81], ["Ni", 10.86, 7.98, 6.53], ["Ni", 1.32, 1.9, 12.09], ["Ni", 7.93, 2.88, 9.05], ["Ni", 4.23, 4.47, 0.64], ["Ni", 11.71, 9.64, 2.89], ["Ni", 0.86, 11.47, 6.02], ["Ni", 4.86, 8.11, 7.97], ["Ni", 11.05, 4.21, 5.89], ["Ni", 11.5, 0.75, 9.96], ["Ni", 4.59, 10.3, 0.95], ["Ni", 6.91, 10.45, 0.07], ["Ni", 2.11, 4.71, 2.05]]}, "run_times": ["melting and quenching, on the learned potential PET-MAD-XS, 3 runs (141 atoms): 737 to 867 s each on 4 vCPUs (Intel Xeon).", "relaxations with the learned potential PET-MAD, and not DFT, 4 runs (141 to 207 atoms): 20 to 50 s each on 4 vCPUs (AMD EPYC, Intel Xeon).", "PBEsol test for moments, in VASP, 4 runs (141 to 207 atoms): 393 to 1,670 s each on 32 vCPUs (AMD EPYC, Intel Xeon).", "PBEsol relaxation, in VASP, 8 runs (141 to 207 atoms): 705 to 3,281 s each on 32 vCPUs (AMD EPYC, Intel Xeon).", "r²SCAN single point with optical matrix elements, in VASP, 6 runs (141 to 207 atoms): 936 to 3,221 s each on 32 vCPUs (AMD EPYC, Intel Xeon).", "PBEsol single point with optical matrix elements, in VASP, 6 runs (141 to 207 atoms): 495 to 1,651 s each on 32 vCPUs (AMD EPYC, Intel Xeon).", "LDA single point with optical matrix elements, in VASP, 6 runs (141 to 207 atoms): 470 to 2,445 s each on 32 vCPUs (AMD EPYC, Intel Xeon)."]}